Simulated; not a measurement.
{"formula": "Tl5Cd2Cl12", "space_group": "C2/m", "property": "electric field gradients and quadrupole couplings", "method": {"name": "r²SCAN+rVV10", "program": "dft", "known_error": "In our tests on 74 crystals, none a known magnet or with a U, 83 quadrupole couplings lay typically 10% from the measured ones, but small ones can be far off, and in four salts with nearly degenerate d orbitals Fe's Mössbauer splittings were mostly 1.6 to 3 times too large."}, "notes": ["The gradients are for atoms at rest. Vzz is the tensor's principal value of largest size. A coupling is the size of eQVzz/h, for the isotope's tabulated quadrupole moment Q (Stone, IAEA, INDC(NDS)-0833, 2021). A site's number counts its element's sites in the structure's order.", "Spin–orbit coupling is left out, which can move the gradients at and beside Tl. In our tests it moved some heavy elements' by next to nothing, and Bi's in Bi₂Se₃ by over half.", "We haven't compared a gradient at Tl1, Tl2 and Tl3 with measurement, so the known error doesn't cover it.", "The gradients are those of the magnetic state, whose order, uneven filling of the orbitals or slight distortion can give a site a gradient or an asymmetry that the structure's symmetry forbids. Where it makes a site's atoms differ, the largest is given. An NQR line leaves out the hyperfine field of that order, which would split it.", "The remaining notes are on the crystal's structure and ground state.", "Without a U, r²SCAN+rVV10 can turn an insulating oxide or halide with moments into a metal.", "r²SCAN+rVV10 can give a metal moments that are too large, or that the real one lacks, and can choose the wrong order."], "caution": "Some of these results are doubtful; see the notes after them.", "structure": {"cell": {"a": 16.554, "b": 7.805, "c": 8.786, "beta": 111.2}, "sites": [["Tl", "2a", 0, 0, 0], ["Tl", "4i", 0.2864, 0, 0.0994], ["Tl", "4i", 0.3144, 0, 0.6485], ["Cd", "4h", 0, 0.2589, 0.5], ["Cl", "4i", 0.0107, 0, 0.7019], ["Cl", "4i", 0.4923, 0, 0.2868], ["Cl", "8j", 0.1193, 0.2296, 0.0852], ["Cl", "8j", 0.168, 0.2584, 0.5989]], "relaxed_in": "r²SCAN+rVV10", "starting_structure": "a calculated one from the Alexandria database"}, "values": {"sites": {"Tl1": {"Vzz_1e21_V_per_m2": 16.5, "asymmetry": 0.16}, "Tl2": {"Vzz_1e21_V_per_m2": 2.61, "asymmetry": 0.33}, "Tl3": {"Vzz_1e21_V_per_m2": 3.49, "asymmetry": 0.68}, "Cd": {"Vzz_1e21_V_per_m2": -2.6, "asymmetry": 0.83}, "Cl1": {"Vzz_1e21_V_per_m2": -11.6, "asymmetry": 0.73, "Vzz_axis": "at 86° to its shortest bond (to Cd)", "isotope": "35Cl", "quadrupole_coupling_size_MHz": 22.9, "highest_NQR_line_MHz": 12.4}, "Cl2": {"Vzz_1e21_V_per_m2": 2.51, "asymmetry": 0.92, "Vzz_axis": "along b", "isotope": "35Cl", "quadrupole_coupling_size_MHz": 4.96, "highest_NQR_line_MHz": 2.81}, "Cl3": {"Vzz_1e21_V_per_m2": 16.7, "asymmetry": 0.28, "Vzz_axis": "towards a neighbouring Tl", "isotope": "35Cl", "quadrupole_coupling_size_MHz": 33.1, "highest_NQR_line_MHz": 16.8}, "Cl4": {"Vzz_1e21_V_per_m2": 4.6, "asymmetry": 0.96, "Vzz_axis": "at 19° to its shortest bond (to Cd)", "isotope": "35Cl", "quadrupole_coupling_size_MHz": 9.08, "highest_NQR_line_MHz": 5.18}}}, "ground_state": {"method": "r²SCAN+rVV10", "program": "dft", "energy_above_hull_meV_per_atom": 64, "magnetic_order": "ferromagnetic", "kind_of_order_is_decided_in_this_method": false}, "notes_on_the_results": {"notes": ["By Löwdin's projections, Cl1's p orbital along the axis of Vzz holds 1.96 electrons, and the two across it 1.80 each on average; Cl3's p orbital along the axis of Vzz holds 1.60 electrons, and the two across it 1.89 each on average; Cl4's p orbital along the axis of Vzz holds 1.80 electrons, and the two across it 1.84 each on average. These counts move charge from anions to cations, so they compare only between sites with like neighbours, and to about 0.03 electron. In our tests such counts followed large changes of a gradient, but not always those of about 10%.", "At Tl1, Tl2, Tl3 and Cd, a coarser mesh of k-points may change the gradient by up to a quarter, or by 0.04 × 10²¹ V/m² where it is small.", "Where the asymmetry is near 1, Vzz's sign and axis say little.", "The remaining notes are on the crystal's structure and ground state.", "The magnetic order is undecided, since the lowest states are too close to rank with confidence.", "By the formula's charges, its Tl has a partly filled s shell, so in the real crystal those ions may split into two valences, and have no moments. In our tests the lowest forms of BaBiO₃, SrBiO₃ and BiO₂ had two Bi sites and no moments."]}, "run_times": {"this_property": ["r²SCAN+rVV10 single point with electric field gradients, 2 runs (19 atoms, spin-polarised): 90 s (200 k-points) and 2.5 min (384 k-points) on 16 vCPUs (Intel Xeon).", "r²SCAN+rVV10 single point (19 atoms, 200 k-points, spin-polarised): 1.8 min on 16 vCPUs (Intel Xeon).", "Together these used 93 vCPU-minutes."]}}